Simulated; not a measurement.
{"formula": "Ca9Mn2N8", "space_group": "Cm", "property": "lattice thermal conductivity", "of": {"temperature_K": 300}, "method": {"name": "the phonons' Boltzmann equation with three-phonon, four-phonon and isotope scattering but none by spins, and wave-like tunnelling between branches, on forces from r²SCAN", "program": "The DFT code, phono3py 4.13 and FourPhonon 1.3, with our own scripts for the force constants", "known_error": "Our test against measurement left out runs that failed such a check."}, "notes": ["The crystal is taken as perfectly ordered, and any mixing of its elements on one kind of site, as in a solid solution, would usually lower the conductivity, and greatly if their masses differ widely.", "The forces are those of the ferrimagnetic state that was calculated, at 0 K. Heat that the spins carry is left out, and so is their scattering of phonons. That scattering would lower the lattice's part, above all where the spins are disordered. In our test at 300 K, MnF₂, MnO and MnTe, and NiO and Fe₂O₃ with a U, came out at 0.7 to 1.4 times their measured conductivities, but Cr₂O₃ at 3.4 times.", "An element's sites are numbered in the order in which the structure lists them.", "Wavevectors q are in the reciprocal axes of the conventional cell.", "The remaining notes are on the crystal's structure and ground state.", "r²SCAN can choose the wrong magnetic order, or give one to a crystal that really has none."], "caution": "Some of these results are doubtful; see the notes after them.", "structure": {"cell": {"a": 17.818, "b": 4.921, "c": 7.843, "beta": 110.73}, "sites": [["Ca", "2a", 0, 0, 0], ["Ca", "2a", 0.0532, 0, 0.4375], ["Ca", "2a", 0.141, 0, 0.8742], ["Ca", "2a", 0.2818, 0, 0.6526], ["Ca", "2a", 0.4266, 0, 0.2174], ["Ca", "2a", 0.4965, 0, 0.6744], ["Ca", "2a", 0.6582, 0, 0.2593], ["Ca", "2a", 0.7978, 0, 0.002], ["Ca", "2a", 0.87, 0, 0.47], ["Mn", "2a", 0.2615, 0, 0.2329], ["Mn", "2a", 0.6601, 0, 0.6405], ["N", "2a", 0.1557, 0, 0.1989], ["N", "2a", 0.2835, 0, 0.0332], ["N", "2a", 0.3477, 0, 0.4405], ["N", "2a", 0.5732, 0, 0.4446], ["N", "2a", 0.6472, 0, 0.8379], ["N", "2a", 0.7521, 0, 0.616], ["N", "2a", 0.9319, 0, 0.1993], ["N", "2a", 0.9993, 0, 0.6981]], "relaxed_in": "r²SCAN", "starting_structure": "a calculated one from the Materials Project"}, "values": {"conductivity_W_per_m_K": null}, "ground_state": {"method": "r²SCAN", "program": "dft", "energy_above_hull_meV_per_atom": 84, "magnetic_order": "ferrimagnetic"}, "notes_on_the_results": {"notes": ["The conductivity isn't settled, since the fitted force constants miss the harmonic forces by 5.7%, where the limit is 5%. That is a failure of the fit, which in a magnet or a metal can come of the electrons changing their state as the atoms move.", "The fitted force constants miss the cubic forces by 34.4%, where the limit is 25%. That is a failure of the fit, which in a magnet or a metal can come of the electrons changing their state as the atoms move. The solution itself came to 2.88 W/(m K), as a mean over directions. That and the figures below may be far off, and count as no values. The force constants were fitted to the forces in 134 randomly displaced supercells, without the long-range forces of Born charges, for which the crystal's gap in r²SCAN is too narrow.", "By direction, the solution came to 2.37 W/(m K) along a, 3.81 along b and 2.31 along c, and its principal values are 2.20, 2.62 and 3.81. The lowest lies 30° from c.", "The heat capacity is 2.03 MJ/(m³ K). In displacements as large as classical thermal motion's, the cubic forces are 20% of the harmonic ones. The strongest bonds set that figure, which says little of a loosely held atom. Over all the modes, most of which carry little heat, the phonons' widths are on average 2.6% of their frequencies. Four-phonon collisions make 8% of the scattering of those that carry the heat.", "Half of the heat is carried by phonons below 50 cm⁻¹, and nine tenths below 150, in a spectrum that reaches 848 and whose widest gap runs from 491 to 602. Half is carried by free paths of over 41 nm, in modes that hold 0.26% of the heat capacity. Half is carried by phonons that are faster than 3.8 km/s, and half by those that live longer than 11 ps. These medians follow whichever modes still carry the heat, so more scattering can raise them.", "By frequency, 49% of the heat is carried below 50 cm⁻¹, and from there, in steps of 25 cm⁻¹, the shares are 24, 9, 5, 2, 3, 2 and 1%, with 4% above 225. By branch, counted from the lowest at each wavevector, the first 6 carry 19, 41, 20, 4, 2 and 2%, and the other 51 together 14%.", "These are the 8 modes with the largest shares of the heat on this mesh of 378 wavevectors, each with its number of equivalent wavevectors, its frequency, speed and lifetime, and their joint share: branch 2 at q = (0, 1/9, 0), ×2, 31 cm⁻¹, 4.1 km/s, 77 ps, 7.5%; branch 2 at q = (1/3, 0, −1/7), ×2, 29 cm⁻¹, 3.8 km/s, 85 ps, 5.8%; branch 1 at q = (0, 1/9, 0), ×2, 29 cm⁻¹, 3.8 km/s, 67 ps, 5.7%; branch 2 at q = (1/3, 0, 0), ×2, 27 cm⁻¹, 4.0 km/s, 76 ps, 5.7%; branch 2 at q = (0, 0, 1/7), ×2, 25 cm⁻¹, 3.9 km/s, 82 ps, 5.6%; branch 3 at q = (0, 1/9, 0), ×2, 56 cm⁻¹, 7.1 km/s, 13 ps, 3.7%; branch 3 at q = (0, 0, 1/7), ×2, 36 cm⁻¹, 5.9 km/s, 14 ps, 2.2%; branch 3 at q = (0, 1/9, 1/7), ×4, 67 cm⁻¹, 6.3 km/s, 5.5 ps, 1.9%. The modes nearest Γ also stand for the longer waves that the mesh misses, so their shares, and those of the lowest frequencies, depend on the mesh.", "It would be 8% higher without four-phonon scattering, the same with one isotope of each element, and the same by relaxation times, which treat every collision as resisting the flow. Tunnelling between modes gives 13% of it, or 0.38 W/(m K), which is left out of the shares of the heat above. Our own correction for the longest sound waves, which phono3py's mesh samples poorly, gives 19% of the conductivity. In grains of 100 nm, whose walls scatter every phonon, it is 1.86 W/(m K), or 65% as much. That includes 0.38 W/(m K) of tunnelling, which was calculated again with the walls' scattering added to the modes' widths. Of the heat in those grains, tunnelling aside, half is carried below 68 cm⁻¹ and nine tenths below 194, and the lowest three branches carry 66%. With tunnelling, the conductivity within such a grain is 1.49 W/(m K) along a, 2.46 along b and 1.53 along c. Tunnelling isn't calculated again for the mean values without four-phonon scattering and with one isotope of each element, but is held at 0.38 W/(m K).", "By the fitted force constants, the lowest optical mode at Γ is 76 cm⁻¹, with 84% of its kinetic energy on Ca (33% on Ca4 and 17% on Ca1); and the lowest mode of the waves that double the cell, at q = (0, 0, 1/2), is 39 cm⁻¹, with 53% of its kinetic energy on Ca (25% on Ca4), 27% on Mn (19% on Mn1) and 20% on N. Under 40 cm⁻¹ the fit can be off by tens of cm⁻¹, and can hide a weak instability. A mode can be low because its atoms are heavy, so these shares needn't show which atom is held most loosely.", "Its harmonic spectrum, by frozen waves, isn't settled, since shifts of the atoms by about 0.003 Å changed the energy or the moments by more than harmonic forces allow. So its stability isn't known, and the same may have spoilt the numbers here.", "The remaining notes are on the crystal's structure and ground state.", "The crystal's relaxation moved far from the starting structure.", "The crystal's relaxation began in space group C2/m with 19 atoms in the primitive cell, and didn't keep that symmetry.", "Against the structure on which the magnetic orders were first compared, the lowest one's relaxation strains the crystal by up to 1.2% and shifts atoms by up to 0.62 Å.", "Calculated moments can open a gap as narrow as this crystal's in one that is really a metal, as r²SCAN's do in TaSe₂, though a real gap may also be wider."]}, "run_times": {"this_property": ["Drawing of randomly displaced supercells: 4 s on 4 vCPUs (AMD EPYC).", "r²SCAN single point, 146 runs (spin-polarised): from 58 s (57 atoms, 18 k-points) to 21 min (95 atoms, 40 k-points) on 16 vCPUs, summing to 11 h.", "phono3py and FourPhonon, phonon Boltzmann transport with three-phonon scattering and randomly sampled four-phonon processes, after a fit of force constants to given forces (19 atoms, 378 three-phonon q-points): 12 min on 16 vCPUs (AMD EPYC).", "Together these used 186 vCPU-hours."]}}